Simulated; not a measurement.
{"property": "capture of carriers at a defect's level", "host": "diamond", "formula": "C", "space_group": "Fd-3m", "defect": "Pd on a site of C", "symbol": "Pd_C", "level": "(+1/0)", "series": ["Capture at the levels of Pd_C in diamond", "Capture at the (+1/0) level of Pd_C in diamond, alone and with a neighbouring defect", "Capture at the (+1/0) level of defects on a site of C in diamond", "Capture at the (+1/0) level of Pd on a group-IV site, in several hosts"], "method": "Every value is calculated by DFT, and not measured, in our plane-wave PAW DFT code. Each is under its method's name: the screened hybrid HSE06; DD-r²SCAN, which is r²SCAN with a share of 1/ε∞ = 0.173 of unscreened exact exchange; the middle-range hybrid HISS; or plain r²SCAN, whose gap is too narrow. The cell has 216 sites, on r²SCAN's lattice, with a shifted 2×2×2 k-mesh and smooth cutoffs centred on 390 eV (HSE06, DD-r²SCAN, HISS and r²SCAN). Each charge's start came from a search of many sites, shapes and spins in r²SCAN and HSE06. HSE06 relaxed those starts. To find two states that a downhill path joins, one charge's structure is then given the other charge and relaxed. Each method relaxed both states at those spins, and followed each along the line through the minima, with closed shells kept unpolarised. Lower electronic states were searched for at both minima's structures, and not at the other points. The points take a looser SCF tolerance than the default, which moved a test's energy by under 0.2 meV. Where the carrier leaves its orbital on the defect, the difference of the two curves is extended as a straight line. Levels have Kumagai and Oba's correction (Phys. Rev. B 89, 195205), and count from that method's own band edges. Cross-sections follow Alkauskas, Yan and Van de Walle (Phys. Rev. B 90, 075202), on each method's anharmonic curves. All take HSE06's electron–phonon coupling with the bands within 26 meV of the edge, uncorrected for the cell's charge, and a point charge's Sommerfeld factor at HSE06's harmonic mean mass. That analysis is by our own code. There is no spin–orbit coupling, dispersion term, vibrational entropy or narrowing of the gap by vibrations.", "lab_check": {"result": "This kind missed most of the marks that were set before it was compared with measurements. Only its levels passed. The figures are HSE06's, mostly for Si, Ge and GaN, and no gate oxide or silicon nitride was checked.", "levels": "Passed in HSE06 and DD-r²SCAN, and missed in the other two. 55 of 57 were found, and missed by 0.13 eV on average (10% of the gap), and by up to 0.67. DD-r²SCAN's missed by 0.13, HISS's by 0.18 and r²SCAN's by 0.28. Differences within a host missed by 0.14 eV, which is 90% of their mean size, though those over 0.2 eV had the right sign in 93% of pairs. The only three in oxides (Ga₂O₃ and ZnO) were all about 0.4 eV too shallow (34 to 71% of their depth). HSE06's gaps of GaN and AlN are 8% too narrow, and the other hybrids' 5 to 16% too wide. Oxides' gaps may be further off.", "relaxation_energies": "Missed. 20 were too large by 0.17 eV on average (53% of the measured mean), as an offset and not a factor, and the other hybrids' were larger still. In GaN about 0.07 eV of that comes from how the measured ones are defined. Changes within a host were good to 28%, and those over 0.1 eV had the right sign in 96% of pairs. Ten phonon energies were 37% too low, largely as they leave out the ions beyond the cell.", "light": "Missed. All 16 energies were too low, by 0.45 eV on average (17%; DD-r²SCAN's missed by 12% and HISS's by 11%) and by up to 1.3 in ZnO, though changes over 0.2 eV within a host all had the right sign. Ten widths in GaN were within 11% on average, but their order was unreliable.", "cross_sections": "Missed badly. 30 of 44 got a value. The 16 that release under three times their relaxation energy were off by a median factor of 10, and by up to 10⁵. The other 14 were off by a median factor of about 6,000, and by up to 10¹⁰ or more, nearly all too low, as were all 7 at attractive centres.", "barriers": "Missed. The cross-sections' own had a value for only 11, which missed by 0.02 eV on average, or as much as their size. Of the 16 classical barriers on the curves, 8 were under 0.1 eV, and the rest were 0.12 to 2.3 eV. So a high barrier or a small cross-section here doesn't show that the real capture is slow."}, "known_error": "A random sample, of 69 levels of 25 defects, was repeated in HSE06 in a cell about twice as large, at one k-point. In gaps over 2 eV the levels moved by 0.3% of the gap on average, the relaxation energies by 1.5% of their mean and the barriers by 5% of theirs. In narrower gaps those were 1.3%, 7% and 27%, the last mostly in a few cases. Cross-sections typically moved under twofold, but at worst by over 10⁵ (in Ge). By the later, fuller set of those repeats, about one in nine distances between the minima, and one in seven Huang–Rhys factors, moved by 10% or more. Searching 26 crossings in all coordinates changed their barriers by about 20% of their mean, and lowered 5 by over 0.1 eV. In a small cell, VASP's HSE06 repeated 172 sums of the two relaxation energies to 0.3% of their mean in the wider gaps, and to 0.5% in the narrower. In one more it ended in another electronic state, and was 55% higher. A barrier that rests on an extended curve is rough. Searching 47 defects again, with three times the random moves, found a state that was over 0.1 eV lower at 5 of their 154 stable charges (3%), all in oxides.", "definitions": "Q is the mass-weighted distance along the straight line from the higher charge's minimum (x = 0) to the lower's (x = 1). A charge's relaxation energy is its energy at the other's structure above its own minimum. Its phonon energy is from the cell's curvature along Q about that minimum, and its Huang–Rhys factor counts the phonons in its relaxation. A barrier on the curves is the least classical energy at which the two states meet, with the carrier at its band's edge. Tunnelling or a crossing off the line can make a real activation energy far lower, and a repulsive centre's field adds to it. Marcus's is (released − λ)²/4λ, for the mean relaxation energy λ, where the two are within twofold. A capture is inverted if it releases more than the final charge's relaxation energy. Light's energies are vertical ones, between the level and that band's edge. They're given where they lie in the gap and both charges keep the carrier on the defect, and don't show that it glows. A width is at half height, for a Gaussian. It takes one vibration along the line for all those in the cell, and so is narrower than they would give wherever soft and stiff ones both take part. A cross-section is for direct capture by many phonons alone, into one final structure, and is the coefficient over √(3kT/m), with the density-of-states mass. It leaves out capture through excited or hydrogen-like states, other vibrations, Auger capture and light, so a real one can be far larger. The carrier is taken to be in its band, though many oxides trap holes by themselves. A host's atom between the sites, with an empty site beside it, has sometimes just swung aside by about 1 Å, with its bonds whole. A small v is a vacancy.", "notes_with_values_in_HSE06_unless_they_name_another_method": ["Some of these results are doubtful; see the notes after them."], "band_gap_eV": {"HSE06": 5.29, "DD-r²SCAN": 5.59, "HISS": 6.02, "r²SCAN": 4.36}, "level_above_valence_band_eV": {"HSE06": 2.24, "DD-r²SCAN": 2.36, "HISS": 2.51, "r²SCAN": 1.83}, "distance_between_the_minima_u½Å": {"HSE06": 1.41, "DD-r²SCAN": 1.41, "HISS": 1.48, "r²SCAN": 1.31}, "longest_move_of_an_atom_Å": {"HSE06": 0.11, "DD-r²SCAN": 0.11, "HISS": 0.12, "r²SCAN": 0.11}, "states": [{"charge": 1, "net_spin_μB": 1, "structure_in_HSE06": "One Pd lies on a 4-fold site of C, with 12 C at 1.85 to 2.56 Å. Only an atom's twelve nearest neighbours are counted, and others may be as near as the last.", "relaxation_energy_eV": {"HSE06": 0.25, "DD-r²SCAN": 0.26, "HISS": 0.3, "r²SCAN": 0.21}, "phonon_energy_meV": {"HSE06": 33, "DD-r²SCAN": 34, "HISS": 35, "r²SCAN": 33}, "Huang_Rhys_factor": {"HSE06": 7.6, "DD-r²SCAN": 7.7, "HISS": 8.8, "r²SCAN": 6.4}}, {"charge": 0, "net_spin_μB": 2, "structure_in_HSE06": "One Pd lies on a 4-fold site of C, with 7 C at 1.85 to 2.50 Å.", "relaxation_energy_eV": {"HSE06": 0.23, "DD-r²SCAN": 0.24, "HISS": 0.26, "r²SCAN": 0.2}, "phonon_energy_meV": {"HSE06": 32, "DD-r²SCAN": 33, "HISS": 33, "r²SCAN": 33}, "Huang_Rhys_factor": {"HSE06": 7.0, "DD-r²SCAN": 7.2, "HISS": 8.0, "r²SCAN": 6.0}}], "electron_capture": {"reaction": "Pd_C(+1) + e⁻ → Pd_C(0)", "centre": "attractive", "energy_released_eV": {"HSE06": 3.05, "DD-r²SCAN": 3.23, "HISS": 3.51, "r²SCAN": 2.53}, "barrier_rests_on_an_extended_curve_in": "HSE06, DD-r²SCAN, HISS and r²SCAN", "barrier_on_the_curves_eV": {"HSE06": "over 2.5", "DD-r²SCAN": "over 2.5", "HISS": "over 2.5", "r²SCAN": "over 2.5"}, "Marcus's_barrier_eV": {"HSE06": "over 2.5", "DD-r²SCAN": "over 2.5", "HISS": "over 2.5", "r²SCAN": "over 2.5"}, "emitted_light_eV": {"HSE06": 2.83, "DD-r²SCAN": 2.99, "HISS": 3.25, "r²SCAN": 2.33}, "its_width_at_0_K_eV": {"HSE06": 0.18, "DD-r²SCAN": 0.19, "HISS": 0.2}, "absorbed_light_that_frees_the_carrier_eV": {"HSE06": 3.31, "DD-r²SCAN": 3.49, "HISS": 3.81, "r²SCAN": 2.74}, "doubts_on_the_cross_section": "In HSE06 the capture releases over three times its relaxation energy, where one vibration gives far too little, and other routes usually take over. The coupling is that of one of several orbitals of nearly the same energy, so the carrier's own may differ. An attractive centre often captures much faster through its hydrogen-like states.", "direct_multiphonon_cross_section_at_300_K_cm²": {"HSE06": "under 1e-24", "DD-r²SCAN": "under 1e-24", "HISS": "under 1e-24", "r²SCAN": "under 1e-24"}, "in_HSE06": {"coupling_eV_per_u½Å": 0.017, "coupling_taken_at": "Pd_C(0)", "Sommerfeld_factor_at_300_K": 17.0}}, "hole_capture": {"reaction": "Pd_C(0) + h⁺ → Pd_C(+1)", "centre": "neutral", "energy_released_eV": {"HSE06": 2.24, "DD-r²SCAN": 2.36, "HISS": 2.51, "r²SCAN": 1.83}, "barrier_rests_on_an_extended_curve_in": "HSE06, DD-r²SCAN, HISS and r²SCAN", "barrier_on_the_curves_eV": {"HSE06": "over 2.5", "DD-r²SCAN": "over 2.5", "HISS": "over 2.5", "r²SCAN": "over 2.5"}, "Marcus's_barrier_eV": {"HSE06": "over 2.5", "DD-r²SCAN": "over 2.5", "HISS": "over 2.5", "r²SCAN": "over 2.5"}, "emitted_light_eV": {"HSE06": 1.99, "DD-r²SCAN": 2.09, "HISS": 2.21, "r²SCAN": 1.62}, "its_width_at_0_K_eV": {"HSE06": 0.22, "HISS": 0.24, "r²SCAN": 0.17}, "absorbed_light_that_frees_the_carrier_eV": {"HSE06": 2.47, "DD-r²SCAN": 2.6, "HISS": 2.77, "r²SCAN": 2.03}, "doubts_on_the_cross_section": "In HSE06 the capture releases over three times its relaxation energy, where one vibration gives far too little, and other routes usually take over. The coupling is that of one of several orbitals of nearly the same energy, so the carrier's own may differ.", "direct_multiphonon_cross_section_at_300_K_cm²": {"HSE06": "under 1e-24", "DD-r²SCAN": "under 1e-24", "HISS": "under 1e-24", "r²SCAN": "under 1e-24"}, "in_HSE06": {"coupling_eV_per_u½Å": 0.02, "coupling_taken_at": "Pd_C(+1)", "Sommerfeld_factor_at_300_K": 1.0}}, "agreement_between_methods": {"the_level_lies": {"in the gap's lower half": "HSE06, DD-r²SCAN, HISS and r²SCAN"}, "the_lower_barrier_on_the_curves_is": {"neither, within 0.05 eV or both too high": "HSE06, DD-r²SCAN, HISS and r²SCAN"}, "the_electron's_capture_is": {"inverted": "HSE06, DD-r²SCAN, HISS and r²SCAN"}, "the_hole's_capture_is": {"inverted": "HSE06, DD-r²SCAN, HISS and r²SCAN"}, "range_of_λ_among_the_hybrids_as_percent_of_its_mean": 16}, "atoms_in_HSE06": {"orbital_that_takes_the_carrier": "By Löwdin's projections at x = 0.5 and one k-point, which can make like atoms differ, it has 25% on C2 (mostly p), 25% on C3 (mostly p) and 23% on Pd1 (mostly d), and 3% on the half of the atoms that is furthest from the defect.", "bonds_and_near_distances_that_change_most_Å_from_+1_to_0": ["C2–C3 2.92 → 3.10", "C5–Pd1 2.506 → 2.592", "C6–Pd1 2.506 → 2.592", "C7–Pd1 2.559 → 2.626", "C8–Pd1 2.559 → 2.626", "C10–Pd1 2.560 → 2.496", "C9–Pd1 2.560 → 2.496"], "columns": "atom | place at x = 0, in Å from the defect's middle | move to x = 1, in Å | moments at x = 0 and 1, in μB", "nearest_atoms": ["Pd1 | 0.00 0.00 0.00 | -0.11 -0.01 -0.01 | 0.23 0.55", "C1 | 0.94 -1.12 -1.12 | 0.01 0.04 0.04 | 0.02 -0.01", "C2 | -1.12 -1.12 0.94 | -0.01 -0.06 0.07 | 0.02 0.24", "C3 | -1.12 0.94 -1.12 | -0.01 0.07 -0.06 | 0.02 0.24", "C4 | 1.07 1.07 1.07 | -0.01 -0.06 -0.06 | 0.32 0.24", "C5 | 1.77 1.77 -0.04 | 0.00 -0.01 0.00 | 0.03 0.03", "C6 | 1.77 -0.04 1.77 | 0.00 0.00 -0.01 | 0.03 0.03", "C7 | 1.74 -0.08 -1.88 | 0.01 0.01 0.01 | 0.00 0.01", "C8 | 1.74 -1.88 -0.08 | 0.01 0.01 0.01 | 0.00 0.01", "C9 | -1.88 1.74 -0.08 | 0.00 0.01 -0.01 | 0.00 0.01", "C10 | -1.88 -0.08 1.74 | 0.00 -0.01 0.01 | 0.00 0.01"]}, "curves_in_HSE06": {"columns": "x | Q in u½Å | the cell's energy in eV above its own minimum, of Pd_C(+1) | of Pd_C(0). Brackets mark a point that the curve leaves out, as one charge's electrons are changing their state there or before it, and a dash one that wasn't obtained.", "points": ["-2.84 | -4.00 | 2.607 | –", "-2.13 | -3.01 | 1.415 | –", "-1.45 | -2.04 | 0.621 | –", "-0.73 | -1.03 | 0.151 | (0.402)", "0.00 | 0.00 | 0.000 | 0.226", "0.25 | 0.35 | 0.016 | 0.128", "0.50 | 0.70 | 0.064 | 0.058", "0.75 | 1.06 | 0.143 | 0.015", "1.00 | 1.41 | 0.254 | 0.000", "1.77 | 2.49 | (0.307) | 0.163", "2.45 | 3.45 | – | 0.626", "3.12 | 4.39 | – | 1.410", "3.82 | 5.38 | – | 2.601"]}, "host_crystal": {"primitive_cell_Å": ["0.0000 1.7799 -1.7799", "-1.7799 -1.7799 0.0000", "0.0000 1.7799 1.7799"], "supercell_matrix": [[-3, 0, 3], [-3, 0, -3], [-3, -6, -3]], "nearest_image_Å": 10.7, "means_over_directions_in_r²SCAN": {"optical_permittivity": 5.78, "static_permittivity": 5.78}, "masses_of_one_band_and_valley_in_HSE06": {"electron": {"density_of_states": 0.48, "harmonic_mean": 0.37}, "hole": {"density_of_states": 0.61, "harmonic_mean": 0.33}}}, "notes_on_the_results": {"notes_with_values_in_HSE06_unless_they_name_another_method": ["In the search for starts Pd_C(0) had another spin within 0.1 eV, so its spin is undecided.", "In DD-r²SCAN and r²SCAN the carrier changes its orbital on the defect between the minima. The curves keep to one orbital, so barriers beyond that change are less sure."]}, "run_times": ["HSE06 relaxation and search for lower electronic states in our DFT code, 3 runs (216 atoms): 26 to 40 s each on one H100.", "HSE06 in our DFT code: both charges' relaxations, the points of both curves, and the searches for lower electronic states (216 atoms): 271 s on one H100.", "HSE06 relaxation of the perfect supercell, and band edges in the primitive cell, in our DFT code (216 atoms): 9 s on one H200.", "HSE06 electron–phonon couplings with the band edges in our DFT code (216 atoms): 130 s on one H100.", "DD-r²SCAN in our DFT code: both charges' relaxations, the points of both curves, and the searches for lower electronic states (216 atoms): 281 s on one H100.", "DD-r²SCAN relaxation of the perfect supercell, and band edges in the primitive cell, in our DFT code (216 atoms): 15 s on one H200.", "HISS in our DFT code: both charges' relaxations, the points of both curves, and the searches for lower electronic states (216 atoms): 273 s on one H100.", "HISS relaxation of the perfect supercell, and band edges in the primitive cell, in our DFT code (216 atoms): 27 s on one H200.", "r²SCAN in our DFT code: both charges' relaxations, the points of both curves, and the searches for lower electronic states (216 atoms): 1,010 s on 32 vCPUs (AMD EPYC).", "r²SCAN relaxation of the perfect supercell, and band edges in the primitive cell, in our DFT code (216 atoms): 27 s on 32 vCPUs (Intel Xeon)."]}